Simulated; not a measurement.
{"formula": "TaRuAs", "space_group": "F-43m", "property": "point defect", "of": {"defect": "Se on As's site"}, "method": {"name": "r²SCAN supercell at one k-point, searched from several starting structures in PBEsol, corrected for its size, and set against HSE06's band edges", "program": "VASP 6.6.1, with our DFT code for the band edges and the permittivity, and pydefect 0.10.1 for the correction"}, "notes": ["Charges from +1 to −1 were calculated, in a supercell of 48 atoms whose images lie 10.3 Å apart. There, at one mean-value k-point, away from Γ, VASP relaxed ten defect structures with PBEsol, and then, with r²SCAN, the best at each charge that the defect held. A relaxation stops, often at its first step in the second functional, once it is predicted to gain under 4 meV more in the first or 8 meV in the second, and that gain is counted. One that runs out of steps may have up to 50 meV left. The size correction (after Kumagai and Oba) uses a static permittivity of 29.", "Only the nearest neighbours are listed, so longer bonds may be left out."], "caution": "Some of these results are doubtful; see the notes after them.", "structure": {"cell": {"a": 5.934}, "sites": [["Ta", "4a", 0, 0, 0], ["Ru", "4c", 0.25, 0.25, 0.25], ["As", "4b", 0.5, 0.5, 0.5]], "relaxed_in": "r²SCAN", "starting_structure": "a calculated one from the Alexandria database"}, "values": {"host_band_gap_eV": 1.33, "stable_charges": [1, 0], "transition_levels": [{"charges": "+1/0", "above_valence_band_eV": 1.32, "below_conduction_band_eV": 0.0, "kind": "shallow donor"}], "formation_energy_with_fermi_level_at_valence_band_top_eV": {"+1": 0.47, "0": 1.79}, "formation_energy_with_fermi_level_in_mid_gap_eV": 1.13, "growth_for_these_energies": {"favours_the_defect": "most", "chemical_potentials_from_elements_at_0_K_eV": {"Se": -1.0, "As": -0.6}, "in_equilibrium_with": ["solid RuAs₂ from the Materials Project", "solid Ta₃Ru₅ (structure by analogy)", "solid TaSe₂ from the Materials Project"]}}, "ground_state": {"method": "r²SCAN", "program": "our DFT code", "energy_above_hull_meV_per_atom": 0, "magnetic_order": "none"}, "notes_on_the_results": {"notes": ["Aligned by the mean electrostatic potential, HSE06's valence-band top lies 0.28 eV below r²SCAN's, and its conduction-band bottom 0.18 eV above r²SCAN's, whose gap is 0.87 eV with the supercell's settings. These values leave out spin–orbit coupling, which narrows the ground state's gap by 0.02 eV. Unless it is said below, a deep level stays put while those edges move, so its depth changes by that edge's shift.", "The level (+1/0) is shallow: no deeper state of its electron was found by a search that began in PBEsol, and a hydrogen-like model with a calculated band mass of 0.32 free-electron masses binds it by under 0.01 eV.", "At a charge of +1, it has 4 Ru at 2.56 Å and 6 Ta at 2.99 Å, where As had 4 Ru at 2.57 Å and 6 Ta at 2.97 Å.", "This method can miss carriers that trap themselves on low-spin Co in its oxides, so it may miss one on Ru here, and a shallow level may in truth be deep. At a charge of −1 the extra electrons spread widely from each of the search's usual starting structures that settled in PBEsol, whose conduction band lies too low. So four distorted starting structures were relaxed again at a k-point where that band lies 0.45 eV higher. None gave a settled structure with those electrons localised in the gap. A DX centre isn't ruled out.", "With the Fermi level at the valence-band top, the formation energy is 3.77 eV at a charge of −1. By these runs that charge is never stable, and in a larger cell the defect may not keep it.", "The remaining notes are on the crystal's structure and ground state.", "At its size, the gap in r²SCAN is typically 20 to 40% too narrow, by our tests, and can be under half the real one."], "on_the_method": {"known_error": "Twenty donors' levels were 0.15 eV from measured ones on average, but the seven deeper than 0.1 eV were 0.4 off and the worst 1.4; formation energies were 0.5 eV off for Schottky and Frenkel pairs, nearly all in halides, and a like calculation of neutral oxygen vacancies was 0.8 eV off."}}, "run_times": {"this_property": ["Our DFT code, r²SCAN single point (3 atoms, 6×6×6 k-mesh): 5 s on 4 vCPUs (Intel Xeon).", "Our DFT code, HSE06 single point with band energies (3 atoms, 7×7×7 k-mesh, bands at 4 k-points): 38 s on 16 vCPUs (AMD EPYC).", "Our DFT code, r²SCAN single point with band energies (3 atoms, 7×7×7 k-mesh, bands at 4 k-points): 4 s on 4 vCPUs (AMD EPYC).", "Our DFT code, r²SCAN DFPT Γ-point phonons, permittivity and Born charges with their ground state (3 atoms, 432 k-points, further k-points of its own for the field's response): 23 s on 4 vCPUs (AMD EPYC).", "pydefect, finite-size charge corrections, 10 runs: 2 to 3 s each on 4 vCPUs (AMD EPYC), summing to 27 s.", "Its runs, timed or not, include those on the perfect crystal, and any on an element, but not those behind its hull of competing phases."]}}